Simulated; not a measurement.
{"formula": "TaNb3Mo", "space_group": "Cm", "property": "electric field gradients and quadrupole couplings", "method": {"name": "r²SCAN", "program": "dft", "known_error": "In our tests on 74 crystals, 83 quadrupole couplings of various elements lay typically 10% from the measured ones, and within 25% four times in five, though small ones can be far off."}, "notes": ["The gradients are for atoms at rest. Vzz is the tensor's principal value of largest size. A coupling is the size of eQVzz/h, for the isotope's tabulated quadrupole moment Q (Stone, IAEA, INDC(NDS)-0833, 2021). A site's number counts its element's sites in the structure's order.", "Spin–orbit coupling is left out, which can move the gradients at and beside Ta. In our tests it moved some heavy elements' by next to nothing, and Bi's in Bi₂Se₃ by over half."], "caution": "Some of these results are doubtful; see the notes after them.", "values": {"sites": {"Ta": {"Vzz_1e21_V_per_m2": 4.44, "asymmetry": 0.89, "isotope": "181Ta", "quadrupole_coupling_size_MHz": 340, "highest_NQR_line_MHz": 66.7}, "Nb1": {"Vzz_1e21_V_per_m2": -0.73, "asymmetry": 0.19, "Vzz_axis": "at 62° to its shortest bond (to Mo)", "isotope": "93Nb", "quadrupole_coupling_size_MHz": 5.64, "highest_NQR_line_MHz": 0.938}, "Nb2": {"Vzz_1e21_V_per_m2": -2.17, "asymmetry": 0.12, "Vzz_axis": "along its bonds to Mo and Nb", "isotope": "93Nb", "quadrupole_coupling_size_MHz": 16.8, "highest_NQR_line_MHz": 2.8}, "Nb3": {"Vzz_1e21_V_per_m2": -3.15, "asymmetry": 0.65, "Vzz_axis": "along its bonds to Mo and Ta", "isotope": "93Nb", "quadrupole_coupling_size_MHz": 24.4, "highest_NQR_line_MHz": 3.92}, "Mo": {"Vzz_1e21_V_per_m2": -1.05, "asymmetry": 0.15, "isotope": "95Mo", "quadrupole_coupling_size_MHz": 0.556, "highest_NQR_line_MHz": 0.166}}}, "structure": {"cell": {"a": 13.507, "b": 4.525, "c": 2.892, "beta": 98.71}, "sites": [["Ta", "2a", 0, 0, 0], ["Nb", "2a", 0.1942, 0, 0.7659], ["Nb", "2a", 0.3984, 0, 0.57], ["Nb", "2a", 0.7963, 0, 0.192], ["Mo", "2a", 0.597, 0, 0.3878]], "relaxed_in": "r²SCAN", "starting_structure": "a calculated one from the Alexandria database"}, "ground_state": {"method": "r²SCAN", "program": "dft", "energy_above_hull_meV_per_atom": 38, "magnetic_order": "none"}, "notes_on_the_results": {"notes": ["At Nb1, a coarser mesh of k-points changes the gradient by 8%.", "By Löwdin's projections, Nb1's d orbitals hold 4.33 electrons, and dxy + dx²−y² − (dxz + dyz)/2 − dz² is +0.03, with z along the axis of Vzz; Nb2's d orbitals hold 4.38 electrons, and dxy + dx²−y² − (dxz + dyz)/2 − dz² is +0.09, with z along the axis of Vzz; Nb3's d orbitals hold 4.37 electrons, and dxy + dx²−y² − (dxz + dyz)/2 − dz² is +0.06, with z along the axis of Vzz. These counts move charge from anions to cations, so they compare only between sites with like neighbours, and to about 0.03 electron. A positive imbalance makes Vzz more positive, but uneven p orbitals, which aren't counted, often outweigh it.", "At Ta and Mo, a coarser mesh of k-points may change the gradient by up to a quarter, or by 0.04 × 10²¹ V/m² where it is small.", "Where the asymmetry is near 1, Vzz's sign and axis say little.", "The remaining notes are on the crystal's structure and ground state.", "Another structure of this formula, one from Alexandria in space group P-1, lies 21 meV per atom below the crystal."]}, "run_times": {"this_property": ["r²SCAN single point with electric field gradients, 2 runs (5 atoms): 37 s (2,376 k-points) and 54 s (4,600 k-points) on 16 vCPUs (Intel Xeon).", "r²SCAN single point (5 atoms, 1,008 k-points): 51 s on 4 vCPUs (Intel Xeon).", "Together these used 28 vCPU-minutes."]}}